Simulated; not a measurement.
{"material": "I4/mcm CuAl₂(110) on P6₃/mmc Ti₂InN(0001)", "family": "joints between two conductors", "design": {"substrate": "Ti2InN", "film": "CuAl2", "fit": 1}, "method": "One abrupt interface between two stoichiometric slabs in vacuum, at 0 K, with the film strained to the substrate. Indices are on the axes of each space group's standard setting. Each crystal was relaxed beforehand in r²SCAN+rVV10 in VASP. The learned potential PET-MAD ranked its faces and endings, and with D3 chose the arrangement, and but for magnetic metals and some other magnets set the film's thinning and inner displacements and each slab's far face, which DFT holds as they are. r²SCAN+rVV10 in our DFT code (PAW, 480 eV, dipole correction) relaxed up to 6 Å on each side of the interface, and the same atoms of each slab alone, for up to three pairs of endings. The values are those of the pair with the highest work of separation less the cost of its two cuts, which is the potential's less what the bare slabs gain in DFT.", "check_against_measurements": {"summary": "The works were compared with published values for 30 pairs. The 6 pairs of solid elements, whose values rest on estimated surface energies, were 0.27 J/m² off (root mean square), but the 24 of a metal on a carbide, nitride or boride, mostly measured as liquid drops and then raised by 28% (the median by which the solid metals' calculated surface energies exceed their liquids' measured surface tensions), were 1.3 J/m² too high on average, and their differences hardly beat predicting none (1.15 against 1.26 J/m²). The work functions of 41 faces, nearly all of elements, were 0.31 eV off, and 0.11 eV too low on average. Works between other compounds, and the distance, are unchecked. About a fifth of the library was added after this comparison: most of its magnets, ordered alloys and semimetals, every crystal of over 24 atoms, and those with Pr, Nd or a noble gas.", "properties": {"work of separation": {"bar": "missed, with an error in a change of 1.18 J/m², against a bar of 0.45 and 1.44 for predicting no change", "least_change_taken_as_resolved": "1.45 J/m²"}, "contact potential": {"bar": "missed, with an error in a change of 0.41 eV, against a bar of 0.30 and 0.82 for predicting no change", "least_change_taken_as_resolved": "0.45 eV"}}}, "warnings": ["Nothing tests how far the two crystals would react in time, or whether this interface could be grown. Other faces, endings or oxygen contents can give very different values."], "substrate": {"formula": "Ti2InN", "space_group": "P6_3/mmc", "lattice_lengths_A": [3.065, 3.065, 13.999], "face": "(0001)", "cells_in_the_ending": 1, "outer_planes_before_relaxing": "Ti, N at 1.1 Å, Ti at 2.2 Å", "on_the_relaxed_bare_face": "each element's outermost atom lies at a depth of 0.0 Å for Ti, 1.1 Å for N and 4.6 Å for In", "bare_work_function_eV": 4.87}, "film": {"formula": "CuAl2", "space_group": "I4/mcm", "lattice_lengths_A": [5.99, 5.99, 4.791], "face": "(110)", "cells_in_the_ending": 1, "outer_planes_before_relaxing": "Al₂, Al at 1.3 Å, Cu₂ at 2.1 Å, Al at 2.9 Å", "on_the_relaxed_bare_face": "each element's outermost atom lies at a depth of 0.0 Å for Al and 2.2 Å for Cu", "note": "The lattice lengths are the unstrained crystal's, and the bare levels the strained film's.", "bare_work_function_eV": 4.43}, "fit": "3 cells of CuAl₂(110) on 7 of Ti₂InN(0001), with [1-1-3] along [5-4-10], in 56.9 Å² and 110 atoms; the film is strained by −2.3% and −4.3% in the plane and +2.7% along its normal", "values": {"work_of_separation_J_per_m2": 3.67, "shortest_distance_across_A": 2.61, "contact_potential_eV": -0.44}, "standard_errors": {"work_of_separation_J_per_m2": 0.1, "contact_potential_eV": 0.05, "shortest_distance_across_A": 0.06}, "definitions": {"work_of_separation_J_per_m2": "The energy to part the interface into two relaxed slabs, with the film still strained.", "shortest_distance_across_A": "The shortest distance between an atom of the substrate and one of the film.", "contact_potential_eV": "The film's work function less the substrate's, on the bare faces that join.", "standard_errors": "Rough allowances for tied endings, a field in a slab, charge in r²SCAN's bands or a semimetal's gap on the k-mesh. They aren't statistical, and leave out the method's own error."}, "search": ["the learned potential PET-MAD, with D3's dispersion, relaxed 32 placings of 4 pairs of endings, and has a work of separation of 4.18 J/m² for this one", "Ti₂InN ends, before relaxing and in one cell of its face, in Ti, N at 1.1 Å, Ti at 2.2 Å", "CuAl₂ ends, before relaxing and in one cell of its face, in Al₂, Al at 1.3 Å, Cu₂ at 2.1 Å, Al at 2.9 Å"], "other_endings": ["in the same DFT with CuAl₂ ending in Al, Cu₂ at 0.8 Å, Al at 1.5 Å, Al₂ at 2.9 Å, which ranks 0.19 J/m² behind: contact potential −0.54 eV and work of separation 3.47 J/m², with a bare work function of 4.34 eV for CuAl₂ and Al–Ti nearest across (its joined cell's furthest atom, of Cu, moved 0.47 Å)", "another pair of endings ties with the first, in this ranking or in the potential's alone, so its values could have come first"], "bonding": "shortest distance across 2.61 Å (Al–Ti, the film's atom first); contacts within 1.17 times their covalent radii and 0.7 Å of both atoms' shortest: Al–Ti 36.9 per nm² at 2.61–3.16 Å", "structure": {"cell_A": [[-1.532, 7.963, 0.0], [-6.13, -5.309, 0.0], [0.0, 0.0, 38.4]], "symbols": "In Ti N Ti In Ti N Ti In Ti N Ti In Ti N Ti In Ti N Ti In Ti N Ti In Ti N Ti In Ti N Ti In Ti N Ti In Ti N Ti In Ti N Ti In Ti N Ti In Ti N Ti In Ti N Ti Al Cu Cu Al Al Al Al Cu Cu Al Al Al Al Cu Cu Al Al Al Al Cu Cu Al Al Al Al Cu Cu Al Al Al Al Cu Cu Al Al Al Al Cu Cu Al Al Al Al Cu Cu Al Al Al Al Cu Cu Al Al Al", "substrate_atoms": 56, "positions_from_the_learned_potential_A": [[-4.61, -0.9, 6.67], [-3.07, -1.77, 9.13], [-4.6, -2.66, 10.24], [-4.6, -0.89, 11.34], [-3.06, -1.77, 13.7], [-4.57, -0.89, 16.07], [-4.58, -2.66, 17.18], [-3.08, -1.78, 18.48], [-6.14, 1.76, 6.67], [-4.6, 0.88, 9.13], [-6.13, -0.0, 10.24], [-6.13, 1.77, 11.34], [-4.6, 0.88, 13.7], [-6.12, 1.76, 16.03], [-6.12, -0.01, 17.12], [-4.64, 0.91, 18.29], [-3.07, 1.76, 6.67], [-1.54, 0.88, 9.13], [-3.07, -0.0, 10.24], [-3.07, 1.77, 11.34], [-1.53, 0.88, 13.7], [-3.07, 1.76, 16.03], [-3.08, -0.01, 17.19], [-1.52, 0.91, 18.2], [-4.61, 4.41, 6.67], [-3.07, 3.53, 9.13], [-4.6, 2.65, 10.24], [-4.6, 4.42, 11.34], [-3.06, 3.54, 13.7], [-4.6, 4.45, 16.07], [-4.59, 2.66, 17.12], [-3.04, 3.52, 18.24], [-6.14, -3.55, 6.67], [-6.13, 3.53, 9.13], [-0.0, -0.0, 10.24], [-6.13, -3.54, 11.34], [-6.13, 3.54, 13.7], [-6.12, -3.53, 16.03], [-0.01, 0.0, 17.09], [-6.15, 3.49, 18.26], [-1.54, 4.41, 6.67], [-6.13, -1.77, 9.13], [-1.54, 2.65, 10.24], [-1.54, 4.42, 11.34], [-6.13, -1.77, 13.7], [-1.54, 4.43, 16.03], [-1.53, 2.66, 17.11], [-6.14, -1.76, 18.25], [-1.54, -0.9, 6.67], [-1.54, 6.19, 9.13], [-3.07, 5.31, 10.24], [-1.54, -0.89, 11.34], [-1.53, 6.19, 13.7], [-1.57, -0.9, 16.06], [-3.08, 5.32, 17.18], [-1.51, 6.21, 18.22], [-4.56, 0.0, 31.73], [-3.8, 2.21, 31.19], [-2.26, 0.44, 31.19], [-6.1, 1.77, 30.4], [-3.56, 0.87, 29.04], [-5.57, -0.87, 29.04], [-6.1, 1.77, 27.71], [-2.27, 0.44, 26.89], [-3.8, 2.21, 26.88], [-4.57, -0.0, 26.05], [-5.11, 2.62, 24.73], [-7.09, 0.89, 24.72], [-4.49, -0.04, 23.42], [-3.89, 2.18, 22.54], [-2.26, 0.41, 22.51], [-6.16, 1.76, 20.9], [-3.05, 1.46, 20.35], [-5.06, -0.68, 20.5], [-6.1, -4.42, 31.73], [-5.33, -2.21, 31.19], [-5.33, 3.98, 31.19], [-1.5, 2.65, 30.4], [-5.09, -3.55, 29.04], [-0.98, 0.01, 29.04], [-1.5, 2.65, 27.71], [-5.33, 3.98, 26.89], [-5.33, -2.22, 26.88], [-6.1, -4.43, 26.05], [-6.62, -1.77, 24.73], [-2.5, 1.78, 24.72], [-6.09, -4.49, 23.41], [-5.3, -2.21, 22.6], [-5.42, 3.91, 22.57], [-1.52, 2.7, 22.23], [-5.67, -3.41, 20.45], [-1.17, -0.51, 20.34], [-3.03, 4.42, 31.73], [-2.26, 6.63, 31.19], [-6.86, -0.44, 31.19], [-3.03, -1.77, 30.4], [-2.02, 5.3, 29.04], [-4.04, 3.55, 29.04], [-3.04, -1.77, 27.71], [-6.87, -0.44, 26.89], [-2.27, 6.63, 26.88], [-3.03, 4.42, 26.05], [-2.02, -0.91, 24.71], [-4.03, -2.65, 24.73], [-3.09, 4.47, 23.39], [-2.21, 6.6, 22.54], [-6.74, -0.35, 22.52], [-3.0, -1.85, 21.74], [-1.89, 4.75, 20.42], [-4.48, 3.81, 20.37]], "relaxed_positions_A": [[-4.61, -0.9, 6.67], [-3.07, -1.77, 9.13], [-4.6, -2.66, 10.24], [-4.6, -0.89, 11.34], [-3.06, -1.77, 13.7], [-4.56, -0.89, 16.09], [-4.58, -2.66, 17.22], [-3.08, -1.78, 18.51], [-6.14, 1.76, 6.67], [-4.6, 0.88, 9.13], [-6.13, -0.0, 10.24], [-6.13, 1.77, 11.34], [-4.6, 0.88, 13.7], [-6.12, 1.77, 16.05], [-6.12, -0.01, 17.15], [-4.64, 0.9, 18.31], [-3.07, 1.76, 6.67], [-1.54, 0.88, 9.13], [-3.07, -0.0, 10.24], [-3.07, 1.77, 11.34], [-1.53, 0.88, 13.7], [-3.06, 1.77, 16.06], [-3.07, -0.01, 17.22], [-1.52, 0.9, 18.25], [-4.61, 4.41, 6.67], [-3.07, 3.53, 9.13], [-4.6, 2.65, 10.24], [-4.6, 4.42, 11.34], [-3.06, 3.54, 13.7], [-4.59, 4.46, 16.1], [-4.59, 2.66, 17.15], [-3.05, 3.51, 18.27], [-6.14, -3.55, 6.67], [-6.13, 3.53, 9.13], [-0.0, -0.0, 10.24], [-6.13, -3.54, 11.34], [-6.13, 3.54, 13.7], [-6.11, -3.53, 16.06], [-0.01, -0.0, 17.13], [-6.15, 3.49, 18.29], [-1.54, 4.41, 6.67], [-6.13, -1.77, 9.13], [-1.54, 2.65, 10.24], [-1.54, 4.42, 11.34], [-6.13, -1.77, 13.7], [-1.52, 4.43, 16.06], [-1.53, 2.66, 17.14], [-6.15, -1.77, 18.27], [-1.54, -0.9, 6.67], [-1.54, 6.19, 9.13], [-3.07, 5.31, 10.24], [-1.54, -0.89, 11.34], [-1.53, 6.19, 13.7], [-1.55, -0.89, 16.08], [-3.08, 5.32, 17.21], [-1.52, 6.2, 18.26], [-4.57, -0.01, 31.86], [-3.81, 2.2, 31.32], [-2.27, 0.43, 31.33], [-6.1, 1.76, 30.54], [-3.56, 0.86, 29.17], [-5.58, -0.88, 29.17], [-6.11, 1.76, 27.84], [-2.28, 0.43, 27.02], [-3.81, 2.2, 27.02], [-4.57, -0.01, 26.18], [-5.11, 2.61, 24.83], [-7.11, 0.89, 24.82], [-4.53, -0.04, 23.5], [-3.89, 2.17, 22.62], [-2.27, 0.41, 22.62], [-6.16, 1.75, 20.9], [-3.09, 1.43, 20.4], [-5.08, -0.71, 20.54], [-6.1, -4.43, 31.86], [-5.34, -2.22, 31.32], [-5.34, 3.97, 31.33], [-1.51, 2.65, 30.54], [-5.1, -3.56, 29.17], [-0.98, 0.0, 29.17], [-1.51, 2.64, 27.84], [-5.34, 3.97, 27.02], [-5.34, -2.22, 27.02], [-6.11, -4.44, 26.18], [-6.63, -1.79, 24.82], [-2.51, 1.79, 24.83], [-6.09, -4.48, 23.5], [-5.32, -2.22, 22.66], [-5.4, 3.91, 22.66], [-1.52, 2.69, 22.22], [-5.66, -3.43, 20.5], [-1.18, -0.53, 20.4], [-3.04, 4.42, 31.86], [-2.27, 6.63, 31.32], [-6.87, -0.45, 31.33], [-3.04, -1.78, 30.54], [-2.03, 5.29, 29.17], [-4.05, 3.54, 29.17], [-3.04, -1.78, 27.84], [-6.87, -0.45, 27.02], [-2.28, 6.62, 27.02], [-3.04, 4.41, 26.18], [-2.05, -0.93, 24.83], [-4.04, -2.65, 24.84], [-3.08, 4.46, 23.48], [-2.21, 6.63, 22.62], [-6.78, -0.36, 22.6], [-3.02, -1.85, 21.82], [-1.85, 4.74, 20.45], [-4.47, 3.83, 20.44]], "largest_force_eV_per_A": 0.029}, "run_times": ["structure search with the learned potential PET-MAD and D3 (110 atoms): 176 s on 16 vCPUs (AMD EPYC).", "r²SCAN+rVV10 relaxation of a slab in our DFT code, 5 runs (54 to 110 atoms): 54 to 142 s each on 16 vCPUs (Intel Xeon).", "r²SCAN+rVV10 single point of a slab in our DFT code, 5 runs (54 to 110 atoms): 92 to 392 s each on 16 vCPUs (Intel Xeon)."]}